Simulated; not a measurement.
{"formula": "Sc6MnBi2", "space_group": "P-62m", "property": "magnetocrystalline anisotropy and orbital moments", "method": {"name": "r²SCAN with spin–orbit coupling, in the projected form, by second variation, summed by tetrahedra", "program": "dft", "known_error": "On 20 ferromagnetic metals in our tests, given their measured structures and orders, it had the measured easy direction for 16 and the anisotropy constant within a factor of two for 10, but another order can reverse its sign. r²SCAN has no unique form for spins that can tilt. On 60 random magnets with small cells, in the DFT code but with smearing, older PAW data and coarser k-meshes, the spin–orbit part in its multicollinear form, which we trust less, differed from the projected form's by a median of 21%, and had the other sign for 6. In the projected form, second variation came within 10% of self-consistent runs for 56 of the 58 of those that had both."}, "notes": ["With so heavy an element, second variation can be a third off a self-consistent result.", "The anisotropy is for 0 K, and includes the dipolar energy. We haven't tested the orbital moments against measurements.", "An element's sites are numbered as they come in the structure.", "The remaining notes are on the crystal's structure and ground state.", "r²SCAN can give a metal moments that are too large, or that the real one lacks, and can choose the wrong order."], "structure": {"cell": {"a": 7.689, "c": 4.181}, "sites": [["Sc", "3f", 0.3941, 0, 0], ["Sc", "3g", 0.7669, 0, 0.5], ["Mn", "1a", 0, 0, 0], ["Bi", "2d", "1/3", "2/3", 0.5]], "relaxed_in": "r²SCAN", "starting_structure": "a calculated one, made by putting other elements into a structure from the Materials Project or the Crystallography Open Database and relaxing it with the learned potential PET-OMat"}, "values": {"anisotropy_constant_MJ_per_m3": 0.17, "anisotropy_energy_meV_per_magnetic_atom": 0.23, "easy_axis": "c", "direction_is_clear_of_the_k_point_error": true, "spin_magnetisation_T": 0.07, "orbital_moments_μB": {"spins along c": {"Sc1": -0.016, "Sc2": -0.004, "Mn": 0.008, "Bi": 0.006}, "spins along a": {"Sc1": -0.008, "Sc2": -0.007, "Mn": 0.008, "Bi": 0.007}}}, "ground_state": {"method": "r²SCAN", "program": "dft", "energy_above_hull_meV_per_atom": 0, "magnetic_order": "ferrimagnetic"}, "notes_on_the_results": {"notes": ["Spin–orbit coupling is added to the collinear state by second variation. In r²SCAN the spin moments within atomic spheres are Sc1 0.47, Sc2 0.44, Mn −3.51 μB. The magnetic atoms are taken to be those of Mn.", "The easy axis is c. Spins at right angles to it, along a, cost 0.228 meV per magnetic atom more, so K = 0.171 MJ/m³, to within about 0.039 from the k-points and how they are summed.", "In meV per magnetic atom, the energy along a less that along c is made of +0.126 from spin–orbit coupling in second variation with smearing, +0.104 from removing the smearing and −0.002 from the dipolar fields between the atoms (without a sample's shape). Half the change in each element's spin–orbit energy is Sc +0.005, Mn −0.036, Bi +0.155. That splits what two elements cause together equally between them, and would add up to the first part if second order were exact. The shares leave out what removing the smearing adds, so they are at best a rough guide to which element causes the anisotropy.", "Orbital moments are means over a site's atoms, projected on orthogonalised (Löwdin) atomic orbitals, in second variation, and positive where parallel to the atom's spin.", "The anisotropy field 2|K|/M would be 6.3 T and the hardness 6.76, but no field, magnetic hardness or energy product is given as a value where μ₀M is under 0.2 T.", "The dipolar part is summed over the spin density of the run without spin–orbit coupling. It leaves out each atom's field on itself, taking an atom to be all the points that lie nearest to it. With touching spheres as the atoms, it would be −0.008 meV per magnetic atom, in place of −0.002.", "In its projected form, r²SCAN sees the spin density only along the direction that is being tested, so a tilt of the spins away from that direction has no exchange field.", "The finest k-mesh has 1,800 points. The directions' energies are summed on it by tetrahedra, which have no smearing but converge more slowly with the k-mesh. The density, the spin and orbital moments and the elements' shares have a Gaussian smearing of 0.1 eV. The PAW data and the cutoff, of 528 eV, are the defaults of the DFT code."]}, "run_times": {"this_property": ["r²SCAN single point (9 atoms, 225 k-points, spin-polarised): 41 s on 4 vCPUs (Intel Xeon).", "NumPy and SciPy, dipolar sum over the spin density: 8 s on 4 vCPUs (Intel Xeon).", "r²SCAN single point with force-theorem magnetic anisotropy, continued from the converged state (9 atoms, 225 k-points, 1,800-point k-mesh for the non-self-consistent bands, spin-polarised): 4.1 min on 4 vCPUs (Intel Xeon).", "Together these used 20 vCPU-minutes."]}}